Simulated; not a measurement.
{"formula": "InI", "space_group": "Cmcm", "property": "an insulator's quasiparticle gap, as photoemission measures it", "method": {"name": "a repeat of G₀W₀, starting from the crystal as relaxed in r²SCAN+rVV10", "program": "VASP 6.6.1", "settings": {"start": "r²SCAN"}, "as_run": ["G₀W₀ was repeated only on a coarser k-mesh and with the smaller bases, with no estimate of the repeat's own error. The corrections for finer meshes and for the largest basis are our DFT code's in both results, and are unchecked."], "by_quantity": ["band gap, least direct gap: G₀W₀ from r²SCAN"], "the_first_calculation_in_general": "One step of many-body perturbation theory corrects a starting functional's band edges for screened exchange and correlation. Excitons, phonons and spin–orbit coupling, which usually lower absorption edges, are left out. Started from r²SCAN it averaged 0.1 eV above 24 simple solids' measured gaps, and started from HSE06 0.3, scattering by 0.2. From r²SCAN, shallow filled d levels left gaps too narrow, by 1.4 eV in CuCl and 0.5 in ZnO, probably partly because our basis is incomplete. Our DFT code calculates the quasiparticle levels. Our own scripts extrapolate them in plane waves and k-points, interpolate the corrections onto the crystal's denser bands, and for heavy atoms may estimate spin–orbit coupling from its effect in r²SCAN."}, "caution": "Some of these results are doubtful; see the notes after them.", "structure": {"cell": {"a": 4.831, "b": 12.653, "c": 4.711}, "sites": [["In", "4c", 0, 0.0995, 0.25], ["I", "4c", 0, 0.353, 0.25]], "relaxed_in": "r²SCAN+rVV10", "starting_structure": "a measured one from the Crystallography Open Database"}, "values": {"band_gap_by_G₀W₀_from_r²SCAN_in_eV": 1.93, "least_direct_gap_by_G₀W₀_from_r²SCAN_in_eV": 2.09, "excess_of_the_least_direct_gap_over_the_band_gap_by_G₀W₀_from_r²SCAN_in_eV": 0.16}, "notes_on_the_results": {"notes": ["VASP repeated G₀W₀ from r²SCAN on the ground state's structure, with its own PAW files, on 8 k-points. A band edge lies off that mesh, so the two codes are taken to differ there as they do on it. VASP also repeated the runs that extrapolate the basis, up to a cutoff of 165 eV in the screening, on a coarse mesh. The corrections for finer meshes and higher cutoffs are our DFT code's.", "Band gap by G₀W₀: 1.93 eV with VASP's runs in place of those of our DFT code, against 1.92 from our DFT code alone. The least direct gap is 2.09 eV, against 2.07.", "G₀W₀ was repeated only on a coarser k-mesh and with the smaller bases, with no estimate of the repeat's own error. The corrections for finer meshes and for the largest basis are our DFT code's in both results, and are unchecked."]}, "run_times": {"this_calculation": ["VASP, G₀W₀@r²SCAN quasiparticle energies with their ground state, 3 runs (4 atoms, 2×2×2 k-mesh): from 3.1 min (400 bands, 105 eV screening cutoff) to 5.6 min (736 bands, 165 eV screening cutoff) on 16 vCPUs, summing to 12 min."]}}